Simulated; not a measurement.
{"material": "amorphous Si₇₇H₂₃ at 2.068 g/cm³", "family": "covalent amorphous films", "design": {"base": "Si", "second": "H", "second_percent": 23, "third": null, "third_percent": 0, "fourth": null, "fourth_percent": 0, "packing": 93}, "nominal_atomic_percent": {"H": 23.0, "Si": 77.0}, "method": "One cell of this glass, which learned potentials quenched from the melt and DFT then relaxed. One cell's values scatter about the glass's. Springs hindered gas molecules from forming while it was hot, and where there is Si they also hinder any O from bonding to C or H. The density is an input. So fast a quench leaves far more dangling bonds than a real film has, and the composition may really crystallise or unmix. VASP then calculated the cells in r²SCAN+rVV10 at one k-point, without spin. A cell counts as relaxed if no force is over 0.15 eV/Å. A learned potential proposes how the ions follow a strain or a field, and directions in which it slides are pinned. That can leave one cell's modulus a fifth too high. The moduli are Voigt's averages, an upper bound. Neighbours are counted within 0.4 Å of the sum of their covalent radii but not across four-membered rings, and their means are over the atoms other than hydrogen. The mean bond length averages each kind of bond's median, and leaves out bonds to hydrogen. The formation energy is from the elements' crystals and molecules, whose runs had their own cutoff and k-meshes, with no correction. The electrons' responses are plain r²SCAN's. The spectrum is of independent electrons on a finer mesh, with the empty bands raised by HSE06's shift. The index is at 633 nm, from ε∞ in a finite field, with that spectrum's dispersion. A defect's absorption can pull a cell's index below √ε∞.", "check_against_measurements": {"summary": "Against measurements on deposited films, at their measured densities, this method's mean error, and its root-mean-square error in a change, were: Young's modulus 15% high and 31% (9 cases, and 4 with no value); index 31% high and 76% (10 cases, and 7 with no value); dielectric constant κ 4% low and 23% (13 cases, and 1 with no value). Over amorphous materials of all sorts, they were 1% high and 2% for 50 bond lengths, and 1% high and 13% for 53 coordination numbers. The index did no better than predicting no change. No formation energy or thermal conductivity was compared.", "properties": {"Young's modulus": {"bar": "missed, with an error in a change of 31%, against a bar of 22% and 143% for predicting no change", "least_change_taken_as_resolved": "37%"}, "dielectric constant κ": {"bar": "missed, with an error in a change of 23%, against a bar of 15% and 40% for predicting no change", "least_change_taken_as_resolved": "27%"}, "mean bond length": {"bar": "missed, with an error in a change of 2.7% among films, against a bar of 2% and 22% for predicting no change", "least_change_taken_as_resolved": "4%"}, "mean coordination number": {"bar": "missed, with an error in a change of 13% (15% among films), against a bar of 10% and 69% for predicting no change", "least_change_taken_as_resolved": "17%"}}, "failed": {"refractive index": "an error in a change of 76%, against a bar of 3.5% and 18% for predicting no change"}}, "atoms_in_the_cell": {"H": 28, "Si": 94}, "density_g_per_cm3": 2.068, "youngs_modulus_gpa": 86.79, "mean_coordination": 3.979, "mean_bond_length_angstrom": 2.348, "formation_energy_ev_per_atom": 0.209, "pressure_gpa": 0.888, "bulk_modulus_gpa": 55.513, "shear_modulus_gpa": 35.012, "failures": [], "structure_from_the_learned_potential": {"cubic_cell_side_angstrom": 12.892, "positions_angstrom": {"H": [[3.549, 0.134, 3.247], [6.11, 2.485, 3.488], [6.393, 0.251, 1.722], [5.292, 12.562, 11.904], [2.748, 2.78, 11.239], [5.522, 3.544, 7.034], [4.032, 1.173, 5.338], [11.988, 5.998, 9.178], [5.843, 4.868, 3.788], [4.216, 3.758, 10.352], [5.046, 12.817, 7.447], [7.137, 2.289, 11.341], [7.682, 5.551, 12.123], [6.902, 5.177, 10.233], [5.673, 4.334, 12.5], [7.559, 3.67, 8.816], [4.754, 11.558, 2.451], [7.669, 3.64, 6.645], [1.788, 1.144, 4.501], [6.823, 1.328, 8.912], [3.795, 12.866, 0.492], [2.075, 11.751, 2.363], [3.52, 1.816, 8.78], [7.468, 6.452, 5.168], [4.477, 2.348, 2.239], [3.536, 4.88, 12.363], [7.232, 8.824, 8.661], [5.092, 12.111, 4.705]], "Si": [[1.44, 1.535, 1.54], [9.659, 10.481, 4.463], [8.79, 9.573, 2.477], [8.959, 4.155, 8.928], [11.202, 1.449, 0.855], [4.294, 4.372, 7.211], [0.101, 4.09, 2.998], [10.252, 4.837, 5.249], [12.264, 12.332, 9.249], [6.629, 7.413, 5.942], [1.117, 10.965, 9.652], [3.397, 9.248, 5.071], [2.236, 4.023, 4.118], [12.592, 6.504, 12.656], [8.339, 3.494, 5.329], [9.169, 1.278, 5.247], [6.839, 3.771, 3.637], [0.104, 6.725, 6.365], [2.033, 5.981, 9.675], [10.567, 6.821, 6.544], [2.667, 11.696, 8.051], [3.033, 9.032, 1.559], [7.803, 10.797, 11.976], [10.909, 9.262, 10.02], [0.081, 4.867, 9.123], [3.155, 3.025, 2.182], [10.766, 11.589, 10.839], [8.133, 12.328, 4.32], [2.435, 3.238, 6.374], [1.478, 7.583, 8.035], [9.738, 7.332, 10.632], [10.167, 9.733, 7.88], [5.92, 7.77, 11.708], [12.39, 1.822, 2.784], [0.615, 1.351, 9.46], [1.096, 7.855, 4.559], [11.489, 1.116, 4.775], [2.934, 4.927, 0.83], [5.94, 6.262, 9.916], [8.161, 8.469, 11.9], [3.636, 6.811, 2.044], [11.675, 3.145, 6.086], [11.036, 12.037, 0.261], [4.609, 9.545, 10.896], [3.533, 8.363, 7.214], [1.337, 10.458, 2.451], [6.524, 8.948, 2.45], [1.454, 10.992, 11.985], [11.911, 2.961, 9.813], [0.665, 10.267, 4.691], [4.454, 6.44, 6.137], [9.477, 0.664, 7.445], [9.449, 7.968, 1.002], [0.106, 2.64, 12.742], [12.091, 7.775, 3.22], [8.915, 1.949, 1.076], [0.296, 8.825, 9.607], [9.244, 8.746, 6.061], [6.741, 5.11, 0.29], [1.778, 1.669, 11.421], [2.483, 11.277, 5.735], [9.764, 5.684, 1.452], [4.956, 10.412, 1.533], [10.515, 5.586, 12.073], [11.244, 5.603, 3.275], [9.269, 6.432, 8.51], [7.603, 0.08, 8.653], [5.742, 9.14, 4.638], [11.78, 8.34, 0.972], [7.154, 7.4, 8.22], [10.481, 2.672, 8.01], [0.524, 4.456, 6.866], [2.696, 9.066, 12.149], [11.017, 11.796, 7.366], [2.406, 1.288, 7.936], [4.088, 4.934, 9.452], [0.651, 4.695, 0.806], [12.697, 10.485, 0.683], [2.385, 0.025, 0.042], [1.268, 7.473, 11.264], [8.131, 4.046, 1.74], [3.006, 6.3, 4.26], [5.555, 11.143, 12.264], [7.835, 0.145, 2.103], [8.502, 1.794, 11.695], [11.657, 11.611, 5.121], [6.243, 11.346, 5.255], [5.984, 11.659, 7.57], [8.642, 12.51, 10.663], [8.925, 11.341, 1.004], [3.035, 0.346, 4.614], [9.96, 3.546, 10.968], [5.782, 7.09, 1.13], [4.44, 10.15, 8.573]]}}, "structure_relaxed_by_dft": {"cubic_cell_side_angstrom": 12.892, "positions_angstrom": {"H": [[3.294, 0.083, 3.292], [6.037, 2.717, 3.42], [6.349, 0.31, 1.586], [5.274, 12.586, 11.932], [2.731, 2.8, 11.136], [5.546, 3.352, 7.121], [3.719, 0.811, 5.514], [12.047, 6.033, 9.117], [5.929, 5.125, 3.66], [4.349, 3.76, 10.454], [5.042, 12.825, 7.461], [7.128, 2.331, 11.311], [7.842, 5.624, 12.104], [6.937, 5.208, 10.266], [5.842, 4.351, 12.546], [7.56, 3.771, 8.842], [4.699, 11.556, 2.474], [7.621, 3.897, 6.671], [1.49, 0.947, 4.641], [6.719, 1.29, 8.97], [3.734, 12.866, 0.461], [2.098, 11.726, 2.377], [3.563, 1.604, 8.761], [7.566, 6.521, 5.14], [4.493, 2.081, 2.157], [3.62, 4.771, 12.344], [7.222, 8.883, 8.681], [4.815, 11.956, 4.804]], "Si": [[1.367, 1.505, 1.536], [9.475, 10.612, 4.522], [8.789, 9.664, 2.498], [8.975, 4.215, 8.97], [11.202, 1.535, 0.846], [4.347, 4.229, 7.291], [0.21, 4.17, 3.073], [10.266, 4.925, 5.261], [12.244, 12.347, 9.233], [6.635, 7.365, 5.951], [1.096, 10.952, 9.594], [3.297, 9.068, 5.061], [2.37, 3.791, 4.114], [12.679, 6.539, 12.744], [8.278, 3.663, 5.357], [8.967, 1.387, 5.25], [6.849, 3.952, 3.601], [0.262, 6.663, 6.287], [2.052, 5.902, 9.719], [10.671, 6.876, 6.563], [2.559, 11.572, 7.906], [3.025, 8.966, 1.559], [7.794, 10.833, 12.0], [10.95, 9.303, 10.065], [0.089, 4.851, 9.09], [3.213, 2.839, 2.133], [10.773, 11.639, 10.857], [7.891, 12.422, 4.331], [2.468, 3.14, 6.416], [1.53, 7.501, 8.059], [9.793, 7.358, 10.675], [10.218, 9.808, 7.917], [5.966, 7.811, 11.672], [12.337, 1.93, 2.8], [0.603, 1.356, 9.424], [1.591, 7.457, 4.474], [11.281, 1.249, 4.713], [3.045, 4.802, 0.825], [5.977, 6.281, 9.9], [8.218, 8.51, 11.924], [3.755, 6.72, 2.01], [11.621, 3.176, 6.077], [11.048, 12.116, 0.282], [4.608, 9.56, 10.866], [3.582, 8.233, 7.221], [1.312, 10.467, 2.334], [6.529, 8.98, 2.434], [1.491, 10.992, 11.9], [11.893, 2.971, 9.78], [0.181, 10.228, 4.399], [4.558, 6.284, 6.202], [9.375, 0.743, 7.436], [9.522, 8.042, 1.069], [0.122, 2.704, 12.761], [12.497, 8.012, 3.36], [8.91, 2.004, 1.092], [0.309, 8.799, 9.584], [9.35, 8.818, 6.106], [6.904, 5.183, 0.287], [1.731, 1.724, 11.391], [2.105, 10.95, 5.635], [9.904, 5.784, 1.547], [4.915, 10.413, 1.544], [10.607, 5.626, 12.146], [11.403, 5.8, 3.396], [9.332, 6.49, 8.531], [7.547, 0.078, 8.675], [5.672, 9.065, 4.619], [11.877, 8.393, 1.058], [7.206, 7.454, 8.231], [10.447, 2.716, 8.006], [0.55, 4.393, 6.846], [2.714, 9.044, 12.139], [10.965, 11.909, 7.339], [2.399, 1.183, 7.909], [4.138, 4.892, 9.508], [0.75, 4.711, 0.856], [12.707, 10.533, 0.563], [2.33, 0.047, 12.883], [1.284, 7.459, 11.257], [8.27, 4.138, 1.787], [3.313, 5.941, 4.199], [5.529, 11.157, 12.276], [7.757, 0.218, 2.082], [8.489, 1.844, 11.706], [11.457, 11.788, 5.042], [6.07, 11.302, 5.261], [5.952, 11.634, 7.577], [8.637, 12.543, 10.673], [8.921, 11.425, 1.023], [2.724, 0.107, 4.66], [9.998, 3.591, 11.012], [5.858, 7.132, 1.07], [4.401, 10.097, 8.512]]}}, "run_times": ["melt and quenches on learned NEPs in LAMMPS, and an anneal on PET-MAD-S 1.6, 6 runs (121 to 122 atoms): 4,184 to 5,518 s each on 4 vCPUs (AMD EPYC).", "r²SCAN+rVV10 relaxation in VASP, 6 runs (121 to 122 atoms): 327 to 1,004 s each on 16 vCPUs (AMD EPYC, Intel Xeon).", "r²SCAN response to a field in VASP, 2 runs (121 atoms): 948 to 1,074 s each on 16 vCPUs (AMD EPYC).", "r²SCAN+rVV10 force constants in VASP, with no result: 427 s on 16 vCPUs (AMD EPYC).", "r²SCAN+rVV10 elastic constants in VASP, 6 runs (121 to 122 atoms): 613 to 912 s each on 16 vCPUs (AMD EPYC, Intel Xeon).", "HSE06 levels in VASP, 4 runs (121 to 122 atoms): 68 to 95 s each on 16 vCPUs (AMD EPYC, Intel Xeon).", "r²SCAN optical spectrum in VASP, 4 runs (121 to 122 atoms): 328 to 491 s each on 16 vCPUs (AMD EPYC, Intel Xeon).", "r²SCAN response to a field in VASP, with no result, 2 runs: 67 to 86 s each on 16 vCPUs (AMD EPYC).", "r²SCAN+rVV10 force constants in VASP (121 atoms): 764 s on 16 vCPUs (AMD EPYC)."]}